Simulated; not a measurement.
{"formula": "CsTmS2", "space_group": "R-3m", "property": "point defect", "of": {"defect": "Tm on Cs's site"}, "method": {"name": "r²SCAN+rVV10 supercell at one k-point, searched from several starting structures in PBEsol, corrected for its size, and set against HSE06's band edges, with the 4f electrons of Tm held in the core, as many as Tm³⁺ has", "program": "VASP 6.6.1, with our DFT code for the band edges and the permittivity, and pydefect 0.10.1 for the correction", "known_error": "This sort of defect wasn't checked systematically, but donors' levels deeper than 0.1 eV were 0.4 eV from measured ones on average, and anion vacancies' 0.6 eV; any level at which the 4f shell of Tm gains or loses an electron is missing, and so is any charge that needs one; formation energies were 0.5 eV off for Schottky and Frenkel pairs, nearly all in halides, and a like calculation of neutral oxygen vacancies was 0.8 eV off."}, "notes": ["Charges from +2 to −4 were calculated, in a supercell of 48 atoms whose images lie 11.5 Å apart. There, at one mean-value k-point, away from Γ, VASP relaxed 31 defect structures with PBEsol, and then, with r²SCAN+rVV10, the best at each charge that the defect held. A relaxation stops, often at its first step in the second functional, once it is predicted to gain under 4 meV more in the first or 8 meV in the second, and that gain is counted. One that runs out of steps may have up to 50 meV left. The size correction (after Kumagai and Oba) uses a static permittivity of 8.8 to 12.7 by axis.", "The remaining notes are on the crystal's structure and ground state.", "Tm is calculated as trivalent, with its 4f electrons held in the core, so their moment and levels are left out. Its PAW file is pslibrary's, regenerated with an added f projector that was set by agreement with VASP.", "Tm's empty 4f level may really lie below the conduction band, and narrow the gap.", "The gap in r²SCAN+rVV10 is usually too narrow, unless a real 4f level lies inside it."], "caution": "Some of these results are doubtful; see the notes after them.", "values": {"host_band_gap_eV": 3.0, "stable_charges": [2, 1, 0], "further_charges_may_be_stable": true, "transition_levels": [{"charges": "+2/+1", "above_valence_band_eV": 2.22, "below_conduction_band_eV": 0.78, "kind": "electron localised at the defect"}, {"charges": "+1/0", "above_valence_band_eV": null, "below_conduction_band_eV": null}], "formation_energy_with_fermi_level_at_valence_band_top_eV": {"+2": -2.1, "+1": 0.12, "0": null}, "formation_energy_with_fermi_level_in_mid_gap_eV": 0.9, "growth_for_these_energies": {"favours_the_defect": "most", "chemical_potentials_from_elements_at_0_K_eV": {"Tm": -0.37, "Cs": 0.0}, "in_equilibrium_with": ["solid TmS from the Materials Project"]}, "opposite_growth": {"chemical_potentials_from_elements_at_0_K_eV": {"Tm": -5.58, "Cs": -1.52}, "in_equilibrium_with": ["solid Cs₂S₂ (structure by analogy)"], "adds_to_formation_energy_eV": 3.69}, "unpaired_electrons_outside_4f_shells": {"+2": 0, "+1": 1}, "capture_of_a_carrier": {"charge_before": 1, "captures": "hole", "zero_phonon_line_eV": 2.22, "relaxation_energy_eV": 0.68, "mean_phonon_energy_meV": 22, "huang_rhys_factor": 30.6, "classical_barrier_to_nonradiative_capture_eV": 0.87, "emission_peak_if_radiative_eV": 1.54, "emission_width_at_300_K_eV": 0.45}}, "structure": {"cell": {"a": 3.995, "c": 23.999}, "sites": [["Cs", "3a", 0, 0, 0], ["Tm", "3b", 0, 0, 0.5], ["S", "6c", 0, 0, 0.2269]], "relaxed_in": "r²SCAN+rVV10", "starting_structure": "a calculated one from the Materials Project"}, "ground_state": {"method": "r²SCAN+rVV10", "program": "our DFT code", "energy_above_hull_meV_per_atom": 0, "magnetic_order_without_4f_moments": "none"}, "notes_on_the_results": {"notes": ["Aligned by the mean electrostatic potential, HSE06's valence-band top lies 0.37 eV below r²SCAN+rVV10's, and its conduction-band bottom 0.23 eV above r²SCAN+rVV10's, whose gap is 2.40 eV with the supercell's settings. The 4f electrons of Tm are held in the core, so any band edge, level or trapping that they would bring is left out. Unless it is said below, a deep level stays put while those edges move, so its depth changes by that edge's shift.", "At the level (+2/+1) the electron is localised on a single Tm (one with 3 S neighbours). Its energy is taken from the orbital that it fills, in the distorted cell with that orbital empty, since r²SCAN would spread it out, and moves with the conduction-band bottom from r²SCAN to HSE06. The level (+1/0) isn't given: a further electron may well be held like the one before it, but this method can't show how deeply. It isn't known whether the defect can turn negative.", "At a charge of +2, it has 3 S at 2.51 Å, where Cs had 6 S at 3.44 Å and 6 Cs at 4.00 Å (of which 6 Cs are now 4.21 to 4.23 Å away and 3 S are now 4.18 Å away), and lies 1.1 Å off the site. At a charge of +1 the defect has the localised electron. 71% of its orbital is on one Tm. The Tm's 3 bonds to S, of 2.51 Å, lengthen by 0.01 Å. The Tm moves 0.20 Å relative to those neighbours.", "At a charge of +1 the defect can capture a hole from the valence-band top, which frees 2.22 eV. The atoms then move, by 7.5 amu^½ Å in mass-weighted distance, and give 0.68 eV to phonons, so the emission peaks at 1.54 eV. Of that relaxation, 0.27 eV is the correction for the cell's size, mostly for the ions' polarisation beyond it. The motion and its forces are only those within the cell. By the forces that set off that motion, the phonons' mean energy is 22 meV, and so the Huang–Rhys factor is 31. That makes the band 0.29 eV wide at half its height in the cold, and 0.45 eV at 300 K. The two states' parabolas cross 0.87 eV up, which is the classical barrier to capture without light. Any error in HSE06's gap passes into these energies. Stiff modes rule the phonons' mean energy, so the Huang–Rhys factor is a lower bound. This isn't the light of a transition within Tm's own d or f shells, which wasn't calculated. In our tests in GaN, this method's emission peaks were 0.15 to 0.9 eV too low.", "These further numbers aren't settled. By r²SCAN+rVV10's own states, at +2, +1, 0, −1, −2 and −4, without the trapped one, (+1/0) lies 0.00 eV inside the conduction band. A carrier in a wide orbital is counted from its band edge there, and moves with it from r²SCAN to HSE06. The energy of so spread an electron depends on the cell. At its one k-point, the perfect crystal's lowest empty level lies 0.31 eV above the conduction-band bottom.", "These numbers aren't settled, and are only for information. With the Fermi level at the valence-band top, the formation energy came out at 3.08 eV or less at a charge of 0. A bound isn't a run's energy, but that of the next charge with a weakly bound carrier added.", "With the Fermi level at the valence-band top, the formation energy is 6.47 eV at a charge of −1, 10.41 eV at −2 and 18.50 eV at −4. By these runs those charges are never stable, and in a larger cell the defect may not keep them.", "With the Fermi level less than 1.05 eV above the valence-band top its energy is below zero, so it would form until it had pushed the Fermi level back.", "Only the nearest neighbours are listed, so longer bonds may be left out. HSE06 often makes so wide a gap too narrow, by a few tenths of an eV or, in the widest, by over 2 eV, so levels may lie further from one edge or both than is given, and one just inside the true gap may be missed. The edges' error also passes into the formation energies of charged states, and of those with a shallow or localised carrier.", "Another form of this crystal is 2 meV per atom lower, so this one may be unstable to a distortion that this supercell can't hold."]}, "run_times": {"this_property": ["Our DFT code, r²SCAN single point, 2 runs (4 atoms): 5 s (100 k-points) and 6 s (392 k-points) on 4 vCPUs (AMD EPYC).", "Our DFT code, r²SCAN single point with band energies, 3 runs (4 atoms): from 6 s (100 k-points, bands at 13 k-points) to 7 s (100 k-points, bands at 60 k-points) on 4 vCPUs (AMD EPYC), summing to 19 s.", "Our DFT code, HSE06 single point with band energies (4 atoms, 100 k-points, bands at 1 k-point): 16 s on 16 vCPUs (AMD EPYC).", "Our DFT code, r²SCAN DFPT Γ-point phonons, permittivity and Born charges with their ground state (4 atoms, 100 k-points, 240-point k-mesh for the field's response in a reduced basis, 1,600-point k-mesh for the sum of the electric susceptibility): 3.3 min on 4 vCPUs (AMD EPYC).", "pydefect, finite-size charge corrections, 33 runs: 2 s each on 4 vCPUs, summing to 66 s.", "Its runs, timed or not, include those on the perfect crystal, and any on an element, but not those behind its hull of competing phases."]}}